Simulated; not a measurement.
{"formula": "Nb10Ge7", "space_group": "P-31m", "property": "Bader charges", "method": {"name": "r²SCAN, with Bader's analysis of the density", "program": "our DFT code", "known_error": "In our tests on over 100 crystals, our DFT code's and VASP's mean charges of an element differed by 0.01 e in the median, and by about 0.3 e at most, in perchlorates, where our DFT code's match a calculation with all the electrons."}, "notes": ["Sites are numbered by element in the order of the structure's list, and are given only where an element's atoms differ by 0.05 e or more.", "A Bader charge is not an oxidation state: in a salt it's usually smaller, and in an alloy it also counts how the atoms share the space.", "Our own script averages the atoms' charges, and gives any maximum of the density on a bond between two like atoms of a non-metal or metalloid to those atoms.", "Electrons between the atoms, as in an electride, count as an atom's unless the density has a maximum there."], "values": {"mean_charges_e": {"Nb": 0.83, "Ge": -1.19}, "charges_of_unlike_sites_e": {"Nb1": 0.78, "Nb2": 0.75, "Nb3": 0.88, "Ge1": -1.12, "Ge2": -1.2}, "mean_basin_volumes_Å3": {"Nb": 15.4, "Ge": 18.7}}, "structure": {"cell": {"a": 7.807, "c": 5.39}, "sites": [["Nb", "2c", "1/3", "2/3", 0], ["Nb", "2d", "1/3", "2/3", 0.5], ["Nb", "6k", 0.2628, 0, 0.2716], ["Ge", "1a", 0, 0, 0], ["Ge", "6k", 0.391, 0, 0.7536]], "relaxed_in": "r²SCAN", "starting_structure": "a calculated one from the Materials Project"}, "ground_state": {"method": "r²SCAN", "program": "our DFT code", "energy_above_hull_meV_per_atom": 8, "magnetic_order": "none"}, "run_times": {"this_property": ["Our DFT code, r²SCAN single point with Bader charges (17 atoms, 324 k-points): 19 s on 16 vCPUs (AMD EPYC)."]}}